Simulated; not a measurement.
{"formula": "BaCu2O3", "space_group": "Cmmm", "property": "lattice thermal conductivity", "of": {"temperature_K": 300}, "method": {"name": "the phonons' Boltzmann equation with three-phonon, four-phonon and isotope scattering but none by spins, and wave-like tunnelling between branches, on forces from r²SCAN", "program": "The DFT code, phono3py 4.13 and FourPhonon 1.3, with our own scripts for the force constants", "known_error": "In our test of r²SCAN near 300 K on 44 crystals that are bonded in three dimensions, it lay typically 13% above single crystals' measured values and 50% above polycrystals', and one in ten was off by a factor of 2. None of those was a metal or a magnet, or held hydrogen."}, "notes": ["The crystal is taken as perfectly ordered, and any mixing of its elements on one kind of site, as in a solid solution, would usually lower the conductivity, and greatly if their masses differ widely.", "The conductivity is a mean over directions, for the perfect lattice as it is at 0 K, whether or not that survives to this temperature.", "The force constants were fitted to the forces in 76 randomly displaced supercells, with Born charges found by perturbation theory with PBEsol+U, on the crystal as relaxed in that, with a U of 7 eV on Cu.", "The strongest bonds set the cubic forces' share, which says little of a loosely held atom.", "The carriers' medians are weighted by the heat that each mode carries, and that of the free path needn't be the product of the other two. These medians follow whichever modes still carry the heat, so more scattering can raise them.", "The carriers' speed along a direction is only its part that way, and the figures that name no direction are of the mean.", "Branches are counted from the lowest at each wavevector.", "The phonons' mesh has 1,950 wavevectors, and a listed mode's share of the heat is that of all its equivalent wavevectors together. The modes nearest Γ also stand for the longer waves that the mesh misses, so their shares, and those of the lowest frequencies, depend on the mesh.", "Tunnelling between branches is in the conductivity, and is left out of the shares of the heat and of the medians.", "The grains' walls are taken to scatter every phonon. The values by axis within one grain have the bulk crystal's tunnelling.", "An element's sites are numbered in the order in which the structure lists them.", "The heat capacity and the diffusivity too are the vibrations' alone.", "Wavevectors q are in the reciprocal axes of the conventional cell. After ≡ comes the shortest equivalent one.", "The remaining notes are on the crystal's structure and ground state.", "r²SCAN can choose the wrong magnetic order, or give one to a crystal that really has none."], "caution": "The crystal's structure or ground state is in some doubt; see the notes after the results.", "structure": {"cell": {"a": 3.969, "b": 11.59, "c": 3.893}, "sites": [["Ba", "2a", 0, 0, 0], ["Cu", "4j", 0, 0.3357, 0.5], ["O", "2c", 0.5, 0, 0.5], ["O", "4j", 0, 0.1737, 0.5]], "relaxed_in": "r²SCAN", "starting_structure": "a calculated one, made by putting other elements into a structure from the Materials Project or the Crystallography Open Database and relaxing it with the learned potential PET-OMat"}, "values": {"conductivity_W_per_m_K": 6.6, "conductivity_by_axis_W_per_m_K": {"a": 8.9, "b": 7.4, "c": 3.5}, "isotopically_pure_conductivity_W_per_m_K": 6.6, "conductivity_in_100_nm_grains_W_per_m_K": 4.5, "conductivity_by_axis_within_one_100_nm_grain_W_per_m_K": {"a": 6.5, "b": 4.5, "c": 2.4}, "frequency_below_which_heat_is_carried_in_100_nm_grains_cm-1": {"50%": 93, "90%": 259}, "percent_of_heat_by_the_lowest_three_branches_in_100_nm_grains": 55, "lattice_thermal_diffusivity_mm2_per_s": 2.8, "isochoric_heat_capacity_MJ_per_m3_K": 2.35, "heat_carriers": {"median_free_path_nm": 21, "median_speed_km_per_s": 2.9, "median_lifetime_ps": 8.1, "percent_of_heat_capacity_that_carries_half_the_heat": 1.5}, "heat_carriers_along_the_best_direction": {"median_speed_km_per_s": 2.4, "median_lifetime_ps": 5.6, "percent_of_heat_capacity_that_carries_half_the_heat": 1.8}, "heat_carriers_along_the_worst_direction": {"median_speed_km_per_s": 1.8, "median_lifetime_ps": 9.5, "percent_of_heat_capacity_that_carries_half_the_heat": 0.64}, "frequency_below_which_heat_is_carried_cm-1": {"50%": 58, "90%": 232}, "percent_of_heat_by_frequency_cm-1": {"0 to 50": 42, "50 to 100": 25, "100 to 150": 11, "150 to 200": 8, "200 to 250": 6, "250 to 300": 4, "over 300": 4}, "percent_of_heat_by_branch": {"1": 20, "2": 29, "3": 20, "4": 3, "5": 4, "6": 4, "7 to 18": 20}, "modes_that_carry_the_most_heat": [{"branch": 2, "at": "q = (0, 1/5, 0)", "equivalent_wavevectors": 2, "frequency_cm-1": 22, "speed_km_per_s": 3.8, "lifetime_ps": 340, "percent_of_heat": 6.6}, {"branch": 2, "at": "q = (1/13, 0, 0)", "equivalent_wavevectors": 2, "frequency_cm-1": 24, "speed_km_per_s": 3.7, "lifetime_ps": 210, "percent_of_heat": 4.4}, {"branch": 2, "at": "q = (1/13, 0, 1/15)", "equivalent_wavevectors": 4, "frequency_cm-1": 26, "speed_km_per_s": 3.5, "lifetime_ps": 100, "percent_of_heat": 3.0}, {"branch": 3, "at": "q = (0, 1/5, 0)", "equivalent_wavevectors": 2, "frequency_cm-1": 39, "speed_km_per_s": 6.5, "lifetime_ps": 36, "percent_of_heat": 2.0}, {"branch": 3, "at": "q = (0, 1/5, 1/15)", "equivalent_wavevectors": 4, "frequency_cm-1": 41, "speed_km_per_s": 5.8, "lifetime_ps": 26, "percent_of_heat": 2.0}, {"branch": 3, "at": "q = (1/13, 1/5, 1/15)", "equivalent_wavevectors": 8, "frequency_cm-1": 58, "speed_km_per_s": 5.7, "lifetime_ps": 14, "percent_of_heat": 2.0}, {"branch": 3, "at": "q = (1/13, 1/5, 0)", "equivalent_wavevectors": 4, "frequency_cm-1": 56, "speed_km_per_s": 6.0, "lifetime_ps": 19, "percent_of_heat": 1.7}, {"branch": 3, "at": "q = (0, 0, 1/15)", "equivalent_wavevectors": 2, "frequency_cm-1": 24, "speed_km_per_s": 4.1, "lifetime_ps": 79, "percent_of_heat": 1.7}], "heat_capacity_weighted_anharmonic_linewidth_percent_of_frequency": 2.6, "cubic_forces_at_classical_thermal_displacements_percent_of_harmonic": 21, "four_phonon_percent_of_heat_carrying_phonons_scattering": 7, "tunnelling_percent_of_conductivity": 4}, "ground_state": {"method": "r²SCAN", "program": "dft", "energy_above_hull_meV_per_atom": 11, "magnetic_order": "antiferromagnetic"}, "notes_on_the_results": {"notes": ["The forces are those of the antiferromagnetic state that was calculated, at 0 K. Its spins then have less symmetry than the crystal, so the fit averages the force constants over their domains, and misses the harmonic forces by 2.6%. Heat that the spins carry is left out, and so is their scattering of phonons. That scattering would lower the lattice's part, above all where the spins are disordered. In our test at 300 K, MnF₂, MnO and MnTe, and NiO and Fe₂O₃ with a U, came out at 0.7 to 1.4 times their measured conductivities, but Cr₂O₃ at 3.4 times.", "The conductivity would be 8% higher without four-phonon scattering, and 2% lower in the relaxation-time approximation.", "Our own correction for the longest sound waves, which phono3py's mesh samples poorly, gives 12% of the conductivity.", "Tunnelling isn't calculated again for the mean values without four-phonon scattering, with one isotope of each element and in grains, but is held at 0.24 W/(m K).", "By the fitted force constants, the lowest optical mode at Γ is 114 cm⁻¹, moving the atoms mostly along c, with 44% of its kinetic energy on Ba, 33% on Cu and 23% on O (17% on O2); and the lowest mode of the waves that double the cell, at q = (1, 0, 1/2) ≡ (0, 1, 1/2), is 31 cm⁻¹, with 49% of its kinetic energy on Ba and 41% on Cu. Under 40 cm⁻¹ the fit can be off by tens of cm⁻¹, and can hide a weak instability.", "A separate calculation of its harmonic spectrum, by frozen waves, found no imaginary mode at its own wavevectors.", "The remaining notes are on the crystal's structure and ground state.", "Without a U, the gap in r²SCAN of a compound with moments on an open d shell can be several times too narrow."]}, "run_times": {"this_property": ["Drawing of randomly displaced supercells: 1 s on 4 vCPUs (AMD EPYC).", "r²SCAN single point, 80 runs (spin-polarised): from 14 s (36 atoms, 12 k-points) to 78 s (60 atoms, 12 k-points) on 16 vCPUs, summing to 38 min.", "PBEsol+U single point, 4 runs (12 atoms, spin-polarised): from 9 s (36 k-points, light settings) to 16 s (48 k-points) on 4 vCPUs (AMD EPYC), summing to 48 s.", "PBEsol+U single point (12 atoms, 245 k-points, spin-polarised): 9 s on 16 vCPUs (AMD EPYC).", "PBEsol+U search for the lowest filling of the orbitals, 2 runs (12 atoms, 18 k-points, spin-polarised, light settings): 7 to 8 s each on 4 vCPUs (AMD EPYC).", "PBEsol+U relaxation (12 atoms, 48 k-points, spin-polarised, 6 steps): 22 s on 4 vCPUs (AMD EPYC).", "PBEsol+U single point with band energies, 3 runs (12 atoms, 245 k-points, spin-polarised): from 18 s (bands at 75 k-points) to 22 s (bands at 102 k-points) on 16 vCPUs (AMD EPYC), summing to 60 s.", "PBEsol+U DFPT permittivity and Born charges with their ground state (12 atoms, 147 k-points, 1,152-point k-mesh for the field's response in a reduced basis, spin-polarised): 6.0 min on 32 vCPUs (AMD EPYC).", "phono3py and FourPhonon, phonon Boltzmann transport with three-phonon scattering and randomly sampled four-phonon processes, after a fit of force constants to given forces (6 atoms, 1,950 three-phonon q-points): 3.9 min on 16 vCPUs (AMD EPYC).", "Together these used 15 vCPU-hours."]}}